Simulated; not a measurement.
{"formula": "RbZn2(BO3)Cl2", "space_group": "R32", "property": "lattice thermal conductivity", "of": {"temperature_K": 300}, "method": {"name": "the phonons' Boltzmann equation with three-phonon, four-phonon and isotope scattering, and wave-like tunnelling between branches, on forces from r²SCAN", "program": "The DFT code, and phono3py 4.13, with our own scripts for the force constants, the four-phonon rates and the isotopes' scattering", "known_error": "In our test of r²SCAN near 300 K on 44 crystals that are bonded in three dimensions, it lay typically 13% above single crystals' measured values and 50% above polycrystals', and one in ten was off by a factor of 2. Our first tests had four-phonon rates from the quartic constants alone. With this record's method, on r²SCAN's or r²SCAN+rVV10's forces from the DFT code, 68 crystals' conductivities near 300 K lay a median of 12% above their measured values, and missed them by a factor of 1.3 on average. Most of those have no molecular ion."}, "notes": ["The crystal is taken as perfectly ordered, and any mixing of its elements on one kind of site, as in a solid solution, would usually lower the conductivity, and greatly if their masses differ widely.", "The conductivity is a mean over directions, for the perfect lattice as it is at 0 K, whether or not that survives to this temperature.", "The force constants were fitted to the forces in 158 randomly displaced supercells, with Born charges found by perturbation theory with r²SCAN.", "The strongest bonds set the cubic forces' share, which says little of a loosely held atom.", "The carriers' medians are weighted by the heat that each mode carries, and that of the free path needn't be the product of the other two. These medians follow whichever modes still carry the heat, so more scattering can raise them.", "Branches are counted from the lowest at each wavevector.", "The phonons' mesh has 1,089 wavevectors, and a listed mode's share of the heat is that of all its equivalent wavevectors together. The modes nearest Γ also stand for the longer waves that the mesh misses, so their shares, and those of the lowest frequencies, depend on the mesh. The four-phonon rates are sampled at random, so the lifetime and share of a mode that is scattered mostly that way can be far off.", "Tunnelling between branches is in the conductivity, and is left out of the shares of the heat and of the medians.", "Wavevectors q are in the reciprocal axes of the conventional cell.", "The remaining notes are on the crystal's structure and ground state.", "The gap in r²SCAN is typically 20 to 30% too narrow, by our tests."], "structure": {"cell": {"a": 4.972, "c": 27.379}, "sites": [["Rb", "3a", 0, 0, 0], ["Zn", "6c", 0, 0, 0.1926], ["B", "3b", 0, 0, 0.5], ["O", "9e", 0.7236, 0, 0.5], ["Cl", "6c", 0, 0, 0.275]], "relaxed_in": "r²SCAN", "starting_structure": "a calculated one from the Open Quantum Materials Database"}, "values": {"conductivity_W_per_m_K": 1.3, "conductivity_by_axis_W_per_m_K": {"a": 1.6, "b": 1.6, "c": 0.86}, "isotopically_pure_conductivity_W_per_m_K": 1.3, "conductivity_in_100_nm_grains_W_per_m_K": 1.2, "conductivity_by_axis_within_one_100_nm_grain_W_per_m_K": {"a": 1.4, "b": 1.4, "c": 0.69}, "frequency_below_which_heat_is_carried_in_100_nm_grains_cm-1": {"50%": 51, "90%": 165}, "percent_of_heat_by_the_lowest_three_branches_in_100_nm_grains": 51, "lattice_thermal_diffusivity_mm2_per_s": 0.89, "isochoric_heat_capacity_MJ_per_m3_K": 1.48, "heat_carriers": {"median_free_path_nm": null, "median_speed_km_per_s": 1.6, "median_lifetime_ps": null, "percent_of_heat_capacity_that_carries_half_the_heat": null}, "frequency_below_which_heat_is_carried_cm-1": {"50%": 48, "90%": 160}, "percent_of_heat_by_frequency_cm-1": {"0 to 20": 17, "20 to 40": 25, "40 to 60": 23, "60 to 80": 12, "80 to 100": 6, "100 to 120": 2, "120 to 140": 1, "140 to 160": 4, "160 to 180": 3, "180 to 200": 3, "over 200": 4}, "percent_of_heat_by_branch": {"1": 19, "2": 19, "3": 17, "4": 11, "5": 13, "6": 3, "7 to 27": 18}, "modes_that_carry_the_most_heat": [{"branch": 2, "at": "q = (1/11, 0, 0)", "equivalent_wavevectors": 6, "frequency_cm-1": 19, "speed_km_per_s": 2.0, "lifetime_ps": null, "percent_of_heat": null}, {"branch": 2, "at": "q = (1/11, 0, 1/3)", "equivalent_wavevectors": 6, "frequency_cm-1": 18, "speed_km_per_s": 1.9, "lifetime_ps": null, "percent_of_heat": null}, {"branch": 1, "at": "q = (1/11, 0, 0)", "equivalent_wavevectors": 6, "frequency_cm-1": 10, "speed_km_per_s": 1.5, "lifetime_ps": null, "percent_of_heat": null}, {"branch": 3, "at": "q = (0, 0, 1/3)", "equivalent_wavevectors": 2, "frequency_cm-1": 13, "speed_km_per_s": 3.1, "lifetime_ps": null, "percent_of_heat": null}, {"branch": 1, "at": "q = (0, 1/11, 1/3)", "equivalent_wavevectors": 6, "frequency_cm-1": 15, "speed_km_per_s": 1.6, "lifetime_ps": null, "percent_of_heat": null}, {"branch": 1, "at": "q = (1/11, 0, 1/3)", "equivalent_wavevectors": 6, "frequency_cm-1": 13, "speed_km_per_s": 1.4, "lifetime_ps": null, "percent_of_heat": null}, {"branch": 1, "at": "q = (0, 0, 1/3)", "equivalent_wavevectors": 2, "frequency_cm-1": 6, "speed_km_per_s": 1.3, "lifetime_ps": null, "percent_of_heat": null}, {"branch": 3, "at": "q = (1/11, 0, 0)", "equivalent_wavevectors": 6, "frequency_cm-1": 30, "speed_km_per_s": 2.4, "lifetime_ps": null, "percent_of_heat": null}], "heat_capacity_weighted_anharmonic_linewidth_percent_of_frequency": 4.0, "cubic_forces_at_classical_thermal_displacements_percent_of_harmonic": 18, "four_phonon_percent_of_heat_carrying_phonons_scattering": 16, "tunnelling_percent_of_conductivity": 13}, "ground_state": {"method": "r²SCAN", "program": "dft", "energy_above_hull_meV_per_atom": 0, "magnetic_order": "none"}, "notes_on_the_results": {"notes": ["The isotopes' scattering is by Tamura's formula, with each atom's density of modes from our own sum over 37,037 wavevectors, in place of phono3py's widths.", "The four-phonon rates are our own sum of the golden rule. Beside the quartic constants, their amplitude has the cubic ones in second order, which cancel much of the quartic term where stiff bonds swing.", "Resonances, which the three-phonon rates already count, are subtracted from the four-phonon ones, and a rate that then falls below zero is set to zero.", "The conductivity along c may not be converged, since the mesh of phonons has no more wavevectors along c than the coarser one that checks it.", "In a piezoelectric crystal single modes' lifetimes are sensitive to the dynamical quadrupoles, which are left out. So the listed modes have no lifetimes or shares of the heat, and only the speed is given for the carriers.", "The conductivity would be 19% higher without four-phonon scattering, and 1% lower in the relaxation-time approximation.", "Our own correction for the longest sound waves, which phono3py's mesh samples poorly, gives 5% of the conductivity.", "The grains' walls are taken to scatter every phonon. The conductivity in grains includes 0.17 W/(m K) of tunnelling, which was calculated again with the walls' scattering added to the modes' widths. The values by axis within one grain include tunnelling.", "Tunnelling isn't calculated again for the mean values without four-phonon scattering and with one isotope of each element, but is held at 0.17 W/(m K).", "By the fitted force constants, the lowest optical mode at Γ is 38 cm⁻¹, moving the atoms mostly perpendicular to c, with 37% of its kinetic energy on Rb, 27% on Zn, 18% on Cl and 15% on O; and the lowest mode of the waves that double the cell, at q = (0, 0, 3/2), is 22 cm⁻¹, moving the atoms mostly perpendicular to c, with 47% of its kinetic energy on Zn, 22% on O, 15% on Rb and 12% on Cl. Under 40 cm⁻¹ the fit can be off by tens of cm⁻¹, and can hide a weak instability. A mode can be low because its atoms are heavy, so these shares needn't show which atom is held most loosely.", "A separate calculation of its harmonic spectrum, by frozen waves, found no imaginary mode at its own wavevectors."]}, "run_times": {"this_property": ["Drawing of randomly displaced supercells: 1 s on 4 vCPUs (AMD EPYC).", "r²SCAN single point, 158 runs: from 10 s (27 atoms, 6 k-points) to 29 s (45 atoms, 4 k-points) on 4 vCPUs (AMD EPYC), summing to 44 min.", "r²SCAN single point, 4 runs (45 atoms, 2×2×2 k-mesh): 7 to 14 s each on 16 vCPUs (AMD EPYC), summing to 40 s.", "r²SCAN DFPT permittivity and Born charges with their ground state (9 atoms, 49 k-points, further k-points of its own for the field's response): 37 s on 4 vCPUs (AMD EPYC).", "phono3py and our own script, phonon Boltzmann transport with three-phonon scattering and randomly sampled four-phonon processes, after a fit of force constants to given forces (9 atoms, 1,089 three-phonon q-points): 19 min on 16 vCPUs (AMD EPYC).", "Together these used 8.2 vCPU-hours."]}}